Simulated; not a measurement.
{"formula": "YMgNpO6", "space_group": "P-31c", "property": "effective masses", "method": {"name": "r²SCAN without spin–orbit coupling or phonons, as the bare bands' conductivity masses, averaged over each edge's carriers at 300 K", "program": "The DFT code and BoltzTraP2 26.3.1"}, "notes": ["A carrier's mass is the harmonic mean over directions.", "The distance to the next band is the least at one k-point, among the states within 0.1 eV of the edge.", "A density-of-states mass gives the effective density of states at 300 K, and can lie under the conductivity mass where a band isn't parabolic.", "Values are capped at 50 mₑ. A heavier mass is only rough, and the interpolation's noise can make it far too light.", "In reality an actinide's 5f bands are much changed by spin–orbit coupling and by correlation, which are left out, so the figures for any edge that is made of them are only a rough guide.", "The remaining notes are on the crystal's structure and ground state.", "Where empty 5f levels set the gap, that in r²SCAN can be far narrower than a hybrid functional's, and we haven't tested it against measurement.", "With spin–orbit coupling a gap in r²SCAN is usually too narrow, so it needn't be nearer the real one than the gap without."], "caution": "Some of these results are doubtful; see the notes after them.", "structure": {"cell": {"a": 5.342, "c": 9.649}, "sites": [["Y", "2b", 0, 0, 0], ["Mg", "2c", "1/3", "2/3", 0.25], ["Np", "2d", "2/3", "1/3", 0.25], ["O", "12i", 0.0105, 0.3559, 0.6375]], "relaxed_in": "r²SCAN", "starting_structure": "a calculated one from the Alexandria database"}, "values": {"electron_mass_mₑ": "over 50", "electron_masses_by_direction_mₑ": {"in the ab plane": "over 50", "along c": "over 50"}, "electron_density_of_states_mass_mₑ": 45, "effective_density_of_conduction_states_at_300_K_per_cm3": 7.5e+21, "conduction_bottom_at": "Γ", "distance_to_the_next_conduction_band_eV": 0.0, "hole_mass_mₑ": 3.0, "hole_masses_by_direction_mₑ": {"in the ab plane": 5.5, "along c": 1.6}, "hole_density_of_states_mass_mₑ": 3.3, "effective_density_of_valence_states_at_300_K_per_cm3": 1.5e+20, "valence_top_at": "Γ", "distance_to_the_next_valence_band_eV": 0.18}, "ground_state": {"method": "r²SCAN", "program": "dft", "energy_above_hull_meV_per_atom": 56, "magnetic_order": "none"}, "notes_on_the_results": {"notes": ["Electrons, whose edge lies at Γ: 260 mₑ in the ab plane and 500 along c, with a harmonic mean of 310. Their density-of-states mass, with all bands and valleys, is 44.5 mₑ. At the edge's own wavevector, the next band lies 0.02 eV higher. Among the states within 0.1 eV of the edge, that vertical distance falls to zero.", "The gap of these bands, 1.24 eV, is well under HSE06's with spin–orbit coupling, 2.61, so their edges may be other states than the real ones, or have other shapes."], "on_the_method": {"known_error": "We have no test on bands as narrow as its electrons' and holes', whose masses depend strongly on the functional, and whose real carriers often hop as small polarons."}}, "run_times": {"this_property": ["r²SCAN single point with band energies (18 atoms, 48 k-points, bands at 40 k-points): 22 s on 4 vCPUs (Intel Xeon).", "r²SCAN single point with band energies, 4 runs (18 atoms, 48 k-points): from 6 s (bands at 71 k-points) to 31 s (bands at 320 k-points) on 16 vCPUs, summing to 72 s.", "BoltzTraP2, band interpolation and Boltzmann transport (18 atoms, 6 bands, 229 irreducible k-points): 6 s on 4 vCPUs (AMD EPYC).", "Together these used 21 vCPU-minutes."]}}